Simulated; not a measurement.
{"formula": "Zn4B2O7", "space_group": "C2", "property": "spin–orbit splittings at the band edges", "method": {"name": "r²SCAN with spin–orbit coupling", "program": "dft", "known_error": "In our tests on 11 semiconductors with no atom heavier than tellurium, r²SCAN's split-off energies were typically 5% under the measured ones (in Carrier and Wei, arXiv:cond-mat/0403409), while its gaps are usually too narrow, and its spin splittings have had only one test against measurement (Sakano et al., arXiv:1205.3005)."}, "notes": ["The bands, and so the gap, were made self-consistent with spin–orbit coupling, with no atom moved.", "The remaining notes are on the crystal's structure and ground state.", "The gap of an oxide of Zn, Cd, In or tetravalent Sn in r²SCAN is often half the real one."], "values": {"r²SCAN_gap_without_the_coupling_eV": 2.46, "r²SCAN_gap_with_the_coupling_eV": 2.46, "valence_top_at": "Γ", "conduction_bottom_at": "Γ", "valence_spin_splitting_meV": 0, "valence_spin_splitting_coefficient_α_eV_Å": "under 0.05", "conduction_spin_splitting_meV": 0, "conduction_spin_splitting_coefficient_α_eV_Å": "under 0.05"}, "structure": {"cell": {"a": 14.137, "b": 8.194, "c": 9.791, "beta": 116.81}, "sites": [["Zn", "4c", 0.0831, 0, 0.339], ["Zn", "4c", 0.0826, 0.5404, 0.8575], ["Zn", "4c", 0.1043, 0.3144, 0.1672], ["Zn", "4c", 0.1268, 0.7191, 0.1604], ["Zn", "4c", 0.1328, 0.1922, 0.7035], ["Zn", "4c", 0.1443, 0.8378, 0.6699], ["B", "2a", 0, 0.0132, 0], ["B", "2b", 0, 0.6026, 0.5], ["B", "4c", 0.2381, 0.2656, 0.5046], ["B", "4c", 0.2382, 0.2805, 0.0033], ["O", "2a", 0, 0.1814, 0], ["O", "4c", 0.0544, 0.0069, 0.6705], ["O", "4c", 0.0583, 0.5293, 0.1793], ["O", "4c", 0.06, 0.9305, 0.1338], ["O", "4c", 0.07, 0.6076, 0.6373], ["O", "4c", 0.1552, 0.2115, 0.3722], ["O", "4c", 0.1575, 0.3386, 0.8689], ["O", "4c", 0.1756, 0.8433, 0.497], ["O", "4c", 0.1808, 0.6936, 0.0039], ["O", "4c", 0.2342, 0.3073, 0.1382], ["O", "4c", 0.2388, 0.2456, 0.6445]], "relaxed_in": "r²SCAN", "starting_structure": "a calculated one from the Alexandria database"}, "ground_state": {"method": "r²SCAN", "program": "dft", "energy_above_hull_meV_per_atom": 120, "magnetic_order": "none"}, "notes_on_the_results": {"notes": ["Without the coupling, neither edge is a threefold level that lies clear of the other bands, so no split-off energy is given.", "Spins at the valence edge: the band's two branches lie within 1 meV of each other. Near Γ they have no splitting that is linear in k, or one with a coefficient under 0.05 eV Å. The fit gives about 0.005, which is too small to be resolved here.", "Spins at the conduction edge: the band's two branches lie within 1 meV of each other. Near Γ they have no splitting that is linear in k, or one with a coefficient under 0.05 eV Å."]}, "run_times": {"this_property": ["r²SCAN+SOC single point with band energies (39 atoms, 24 k-points, with a search for the band edges over many further k-points): 2.1 min on 16 vCPUs (AMD EPYC)."]}}